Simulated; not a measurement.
{"formula": "MgRuGe2", "space_group": "Cmcm", "property": "plasma frequency and Fermi velocity", "method": {"name": "r²SCAN", "program": "The DFT code and BoltzTraP2 26.3.1", "known_error": "In our tests on 28 metals, its plasma frequencies missed the measured ones by 13% in the median and were mostly too high, most of all in the magnets Fe and FeSn, at 1.7 and 2.6 times the measured."}, "notes": ["BoltzTraP2 interpolated the bands from 1926 irreducible k-points. The sums over the Fermi surface are at 300 K, without spin–orbit coupling. The plasma frequency is Drude's, unscreened. All electrons are taken to have one mean free path λ, which isn't calculated. Correlations that make electrons heavier are left out."], "values": {"plasma_frequency_eV": 2.64, "rms_fermi_velocity_1e5_m_per_s": 4.29, "resistivity_times_mean_free_path_1e-16_ohm_m2": 36.2, "lowest_plasma_frequency_eV": 2.4, "highest_plasma_frequency_eV": 2.77, "resistivity_times_mean_free_path_along_best_axis_1e-16_ohm_m2": 34.4, "resistivity_times_mean_free_path_along_worst_axis_1e-16_ohm_m2": 39.9}, "structure": {"cell": {"a": 3.263, "b": 9.833, "c": 7.929}, "sites": [["Mg", "4c", 0, 0.0493, 0.25], ["Ru", "4c", 0, 0.7753, 0.25], ["Ge", "8f", 0, 0.3647, 0.0307]], "relaxed_in": "r²SCAN", "starting_structure": "a calculated one from the Alexandria database"}, "ground_state": {"method": "r²SCAN", "program": "dft", "energy_above_hull_meV_per_atom": 62, "magnetic_order": "none"}, "notes_on_the_results": {"notes": ["The plasma frequency is 2.77 eV along b, 2.72 along c and 2.40 along a, with a root mean square of 2.64. On their own k-mesh, these sums have 0.23 states per eV and atom at the Fermi level.", "The resistivity times λ is 34.4 × 10⁻¹⁶ Ω m² along c, 34.7 along a and 39.9 along b, with a harmonic mean of 36.2."]}, "run_times": {"this_property": ["r²SCAN single point with band energies (8 atoms, 400 k-points, bands at 114 k-points): 23 s on 4 vCPUs (Intel Xeon).", "r²SCAN single point with band energies, 6 runs (8 atoms, 400 k-points): from 11 s (bands at 320 k-points) to 23 s (bands at 1,926 k-points) on 16 vCPUs (AMD EPYC), summing to 85 s.", "BoltzTraP2, band interpolation and Boltzmann transport, 4 runs (8 atoms, 4 bands): from 5 s (114 irreducible k-points) to 22 s (1,926 irreducible k-points) on 4 vCPUs (AMD EPYC), summing to 39 s.", "Together these used 27 vCPU-minutes."]}}